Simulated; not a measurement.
{"formula": "GeSb2Te4", "space_group": "R3m", "property": "electronic permittivity and Born charges", "method": {"name": "HSE06 perturbation theory, with the ions held, on the structure from r²SCAN+rVV10", "program": "dft", "known_error": "In our tests of HSE06 on 19 crystals without moments, the electronic permittivity was typically 2% from the measured one, and at worst 35% too low."}, "notes": ["The structure's stability wasn't tested in HSE06.", "The remaining notes are on the crystal's structure and ground state.", "Without spin–orbit coupling, a narrow gap in r²SCAN+rVV10 of a compound of Sb, Te, Hg or Tl can be too wide as well as too narrow.", "With spin–orbit coupling a gap in r²SCAN+rVV10 is usually too narrow, so it needn't be nearer the real one than the gap without."], "caution": "Some of these results are doubtful; see the notes after them.", "structure": {"cell": {"a": 4.243, "c": 41.948}, "sites": [["Ge", "3a", 0, 0, 0], ["Sb", "3a", 0, 0, 0.1452], ["Sb", "3a", 0, 0, 0.5739], ["Te", "3a", 0, 0, 0.2821], ["Te", "3a", 0, 0, 0.4379], ["Te", "3a", 0, 0, 0.7], ["Te", "3a", 0, 0, 0.8603]], "relaxed_in": "r²SCAN+rVV10", "starting_structure": "a calculated one from the Materials Project"}, "values": {"electronic_permittivity": null, "refractive_index": null, "principal_refractive_indices": null, "birefringence": null, "reflectance_below_the_gap": null, "electronic_polarisability_Å3_per_formula_unit": null, "electronic_permittivity_tensor": null, "born_charges_e": null}, "ground_state": {"method": "r²SCAN+rVV10", "program": "dft", "energy_above_hull_meV_per_atom": 15, "magnetic_order": "none"}, "notes_on_the_results": {"notes": ["The numbers that follow are only as calculated, and are too unsure to count as results. The response to a field didn't converge with the k-points of our usual mesh, and no finer one was run.", "Electronic permittivity ε∞, with the ions held: 33.96 in the plane of a and b and 21.84 along c, with a mean of 29.92. Well below the gap and above the vibrations, the mean gives a refractive index of 5.470, and the birefringence is 1.154, with the lower index for a field along c.", "Born charges in e, as means over directions, with their range over an element's sites: Ge +3.26, Sb +7.34 to +8.73, Te −7.25 to −3.48.", "Where the gap without exact exchange is narrow or closed, as it is here, HSE06's electronic permittivity can be far off.", "Spin–orbit coupling closes the gap in r²SCAN+rVV10, so these values, which leave it out, may be far off.", "The remaining notes are on the crystal's structure and ground state.", "Another structure of this formula, one from Alexandria in space group R-3m, lies 7 meV per atom below the crystal."]}, "run_times": {"this_property": ["HSE06 single point (7 atoms, 49 k-points): 24 s on 16 vCPUs (AMD EPYC).", "HSE06 DFPT permittivity and Born charges with their ground state (7 atoms, 49 k-points): 12 min on 32 vCPUs (AMD EPYC).", "Together these used 6.5 vCPU-hours."]}}